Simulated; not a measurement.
{"formula": "C13H8ClNO3", "space_group": "P-1", "property": "relaxed structure and formation energy", "method": {"name": "r²SCAN+rVV10", "program": "dft", "known_error": "On molecular and organic crystals with hydrogen in our tests, none with a Hubbard U, it put 14 formation energies 0.1 eV per atom below their measured enthalpies, and made volumes 5% too small, on average. Its competing phases and elements may have used any of our builds. Put on one zero, their energies agreed within 0.13 meV per atom in nine of ten, but about one magnetic run in fifty ended in another state."}, "notes": ["DFT took every step of the relaxation. No distortion of lower symmetry was looked for, except any that an order of spins or orbitals brings, so the crystal may be unstable against one.", "The hull is built from a list of measured and predicted phases of these elements, in the same method. Most of those were relaxed by a learned potential and then loosely by DFT, which in a few left the potential's cell as it was.", "The formation energy leaves out zero-point energy, which matters with so much hydrogen.", "The cohesive energy is relative to free atoms, and not to free molecules.", "An organic compound can lie far above the hull and still keep, since its bonds change only over high barriers.", "The groups are judged by their atoms' distances, and leave out bonds to metals.", "A label such as C1 counts that element's sites, in the structure's order.", "The formation energy is relative to graphite, H₂ molecules, O₂ molecules, N₂ molecules and Cl₂ molecules.", "Our list of phases has no other structure of this formula, so none was compared.", "In a crystal of molecules, the gap in r²SCAN+rVV10 was typically 35 to 45% narrower than by G₀W₀ in our tests."], "caution": "Some of these results are doubtful; see the notes after them.", "structure": {"cell": {"a": 7.062, "b": 8.644, "c": 10.053, "alpha": 78.62, "beta": 84.11, "gamma": 63.49}, "sites": [["C", "2i", 0.2168, 0.2757, 0.466], ["C", "2i", 0.2017, 0.9895, 0.7488], ["C", "2i", 0.2296, 0.3532, 0.3322], ["C", "2i", 0.2074, 0.8412, 0.8352], ["C", "2i", 0.2369, 0.1053, 0.4901], ["C", "2i", 0.2296, 0.9853, 0.6101], ["C", "2i", 0.2598, 0.266, 0.2245], ["C", "2i", 0.2394, 0.6889, 0.7871], ["C", "2i", 0.2731, 0.0134, 0.3815], ["C", "2i", 0.2628, 0.8323, 0.5644], ["C", "2i", 0.281, 0.095, 0.2488], ["C", "2i", 0.2454, 0.5325, 0.886], ["C", "2i", 0.2685, 0.6835, 0.6484], ["H", "2i", 0.1335, 0.5746, 0.9697], ["H", "2i", 0.1789, 0.1038, 0.7894], ["H", "2i", 0.1915, 0.3468, 0.5487], ["H", "2i", 0.2084, 0.4464, 0.8383], ["H", "2i", 0.1885, 0.8416, 0.9436], ["H", "2i", 0.2689, 0.3272, 0.1211], ["H", "2i", 0.2967, 0.5674, 0.6084], ["H", "2i", 0.4037, 0.4532, 0.9283], ["O", "2i", 0.2679, 0.1021, 0.0206], ["O", "2i", 0.2906, 0.8491, 0.425], ["O", "2i", 0.3605, 0.8515, 0.1553], ["N", "2i", 0.3056, 0.0101, 0.1335], ["Cl", "2i", 0.2077, 0.565, 0.2979]], "relaxed_in": "r²SCAN+rVV10", "before_relaxation": {"source": "a measured one from the Crystallography Open Database", "space_group": "P-1", "cell": {"a": 7.209, "b": 8.738, "c": 10.21, "alpha": 78.36, "beta": 88.9, "gamma": 67.04}, "sites": [["C", "2i", 0.2175, 0.2732, 0.4738], ["C", "2i", 0.2202, 0.978, 0.7514], ["C", "2i", 0.2227, 0.3544, 0.3434], ["C", "2i", 0.2319, 0.8289, 0.8348], ["C", "2i", 0.2367, 0.1052, 0.4968], ["C", "2i", 0.2372, 0.9814, 0.6144], ["C", "2i", 0.2461, 0.2738, 0.2372], ["C", "2i", 0.2585, 0.683, 0.7872], ["C", "2i", 0.2629, 0.0216, 0.3899], ["C", "2i", 0.2644, 0.8348, 0.5692], ["C", "2i", 0.2661, 0.1065, 0.2602], ["C", "2i", 0.2702, 0.5233, 0.8829], ["C", "2i", 0.2755, 0.6848, 0.6514], ["H", "2i", 0.1983, 0.553, 0.9625], ["H", "2i", 0.2011, 0.0757, 0.7861], ["H", "2i", 0.2011, 0.3307, 0.5456], ["H", "2i", 0.2081, 0.4636, 0.8389], ["H", "2i", 0.2214, 0.8251, 0.9281], ["H", "2i", 0.2485, 0.3331, 0.1487], ["H", "2i", 0.2939, 0.5872, 0.6165], ["H", "2i", 0.412, 0.4494, 0.9096], ["O", "2i", 0.2533, 0.1154, 0.0347], ["O", "2i", 0.2806, 0.8577, 0.4315], ["O", "2i", 0.3392, 0.8731, 0.168], ["N", "2i", 0.289, 0.0251, 0.1462], ["Cl", "2i", 0.2004, 0.5637, 0.3108]]}}, "values": {"formation_energy_eV_per_atom": -0.099, "energy_above_hull_meV_per_atom": 390, "cohesive_energy_eV_per_atom": 5.24, "band_gap_eV": 2.15, "gap_is_direct": true, "least_direct_gap_eV": 2.15, "density_g_per_cm3": 1.61, "volume_Å3_per_atom": 10.35, "magnetic_order": "none", "covalent_groups_of_non_metals_per_formula_unit": {"C13H8ClNO3": 1}, "dimensions_of_bonding": 0, "is_polar": false, "nearest_neighbours_Å": {"C–H": 1.08, "O–N": 1.23, "C–O": 1.35, "C–C": 1.38, "C–Cl": 1.73}, "neighbours": {"C1, C2, C4, C7 and C13": "1 H at 1.08 Å and 2 C at 1.38 to 1.41 Å (C–C–C 117 to 122°)", "C3": "2 C at 1.39 Å (122° apart) and 1 Cl at 1.73 Å", "C5, C6 and C8": "3 C at 1.39 to 1.50 Å", "C9 and C10": "1 O at 1.35 to 1.38 Å and 2 C at 1.38 to 1.41 Å", "C11": "2 C at 1.39 Å and 1 N at 1.45 Å", "C12": "3 H (2 at 1.09 and 1 at 1.10 Å) and 1 C at 1.50 Å", "H1, H2, H3, H4, H5, H6, H7 and H8": "1 C at 1.08 to 1.10 Å", "O1 and O3": "1 N at 1.23 Å", "O2": "2 C at 1.35 and 1.38 Å (106° apart)", "N": "2 O at 1.23 Å (124° apart) and 1 C at 1.45 Å", "Cl": "1 C at 1.73 Å"}, "lowest_mixture_of_other_formulas": [{"formula": "C", "share_of_atoms": 0.481}, {"formula": "H2O", "space_group": "R-3", "share_of_atoms": 0.231, "formation_energy_eV_per_atom": -1.067, "structure_is_from": "the Materials Project"}, {"formula": "NH4Cl", "space_group": "P-43m", "share_of_atoms": 0.231, "formation_energy_eV_per_atom": -0.706, "structure_is_from": "the Materials Project"}, {"formula": "CO2", "space_group": "Pa-3", "share_of_atoms": 0.058, "formation_energy_eV_per_atom": -1.384, "structure_is_from": "the Materials Project"}], "energy_above_that_mixture_meV_per_atom": 390}, "measured": ["Measured at an unlisted temperature: a = 7.209 Å, b = 8.738 Å, c = 10.210 Å, α = 78.36°, β = 88.90° and γ = 67.04° (Kumar et al., RSC Advances, 2015; COD 7235926). The relaxed volume is 7.0% smaller. In the measured cell, the relaxed fractional coordinates put every atom but H within 0.25 Å of its measured place, and every H within 0.45 Å. A measured place of H is often rough, above all where it was found with X-rays, which hardly see H and put it too near the atom that it is bonded to."], "notes_on_the_results": {"notes": ["Its volume ends 7% smaller than in the measured structure from which it began. The calculation leaves out thermal and zero-point expansion.", "The strongest bonds, judged by their lengths, form separate C₁₃H₈O₃NCl groups, and the shortest contact between those is H–H at 2.23 Å. Between atoms other than H it is O–O at 2.98 Å.", "Started from a learned potential's guess instead, DFT ends with 52 of the 52 atoms over 0.15 Å from the places that are given, by up to 1.87 Å for H, in a cell that is strained by up to 11%. That is 20 meV lower for all 52 atoms together, though on another k-mesh.", "No moments survive from a start with parallel spins.", "The band gap is direct, at a point near k = (0.08, 0.25, −0.2). The valence bands are as high at the zone-boundary point k = (0, 0.5, 0), to within 0.01 eV. Here k is in the reciprocal axes of the conventional cell."]}, "run_times": {"relaxation_and_ground_state": ["The learned potential PET-MAD, first guess at the structure, which DFT may not use (52 atoms): 82 s on 4 vCPUs (AMD EPYC).", "r²SCAN+rVV10 single point, 2 runs (52 atoms, spin-polarised): 32 s (24 k-points) and 33 s (18 k-points) on 16 vCPUs (Intel Xeon).", "r²SCAN+rVV10 relaxation, 7 runs (52 atoms): from 11 s (18 k-points, 2 steps) to 86 s (18 k-points, 19 steps) on 16 vCPUs (Intel Xeon), summing to 5.1 min.", "r²SCAN+rVV10 single point with band energies, 2 runs (52 atoms, 24 k-points): 29 s (bands at 56 k-points) and 45 s (bands at 93 k-points) on 16 vCPUs (Intel Xeon).", "Together these used 2.1 vCPU-hours."]}}